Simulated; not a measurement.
{"formula": "AuSi2As4", "space_group": "I-42m", "property": "Mössbauer parameters", "of": {"nucleus": "197Au"}, "method": {"name": "r²SCAN", "program": "dft", "known_error": "Those of linear gold(I) were 11 to 38% too small, and those of square-planar gold(III) up to 1.9 mm/s off, most of all where the measured one is near zero."}, "notes": ["Spin–orbit coupling is left out, which can move the gradients at and beside Au. In our tests it moved some heavy elements' by next to nothing, and Bi's in Bi₂Se₃ by over half."], "values": {"sites": {"Au": {"isomer_shift_mm_per_s": null, "quadrupole_splitting_mm_per_s": -0.3, "Vzz_1e21_V_per_m2": -2.87, "asymmetry": 0, "Vzz_axis": "along c"}}}, "structure": {"cell": {"a": 5.023, "c": 12.073}, "sites": [["Au", "2a", 0, 0, 0], ["Si", "4d", 0, 0.5, 0.25], ["As", "8i", 0.1956, 0.1956, 0.3749]], "relaxed_in": "r²SCAN", "starting_structure": "a calculated one from the Alexandria database"}, "ground_state": {"method": "r²SCAN", "program": "dft", "energy_above_hull_meV_per_atom": 122, "magnetic_order": "none"}, "notes_on_the_results": {"notes": ["The parameters are for atoms at rest. Velocities are for the γ ray of 77.3 keV. The splitting has the sign of eQVzz, for the ground level's tabulated quadrupole moment Q of +547 mb (Stone, IAEA, INDC(NDS)-0833, 2021).", "At Au the isomer shift comes out as +0.93 mm/s.", "At Au, a coarser mesh of k-points changes the quadrupole splitting by 0.06 mm/s.", "By Löwdin's projections in the DFT code, Au's d orbitals hold 9.70 electrons, and dxy + dx²−y² − (dxz + dyz)/2 − dz² is +0.04, with z along the axis of Vzz. These counts move charge from anions to cations, so they compare only between sites with like neighbours, and to about 0.03 electron. A positive imbalance makes Vzz more positive, but uneven p orbitals, which aren't counted, often outweigh it.", "The isomer shift is against a source in Pt, from the density at the nucleus by a straight line that is fitted to the measured shifts of 12 sites. It misses those by nearly a fifth of their range, so the shift isn't given as a value."]}, "run_times": {"this_property": ["r²SCAN single point with electric field gradients (7 atoms, 3,087 k-points): 97 s on 4 vCPUs (Intel Xeon).", "r²SCAN single point with electric field gradients on a coarser k-mesh as a check (7 atoms, 1,600 k-points): 24 s on 4 vCPUs (AMD EPYC).", "r²SCAN single point (7 atoms, 576 k-points): 24 s on 4 vCPUs (Intel Xeon).", "Together these used 9.7 vCPU-minutes."]}}